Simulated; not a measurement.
{"series": "Core levels after a step on bare Mo(110): first TiL₄ dissociates at its bond to L; and in this step the fragment gives L to the face", "what_changes": "the ligand L", "about": "These values are gathered from the members' own records, and the series may have further members that aren't given here. A pair of members is compared in the methods that have both. The methods disagree on it if two put it in opposite orders, each by more than any stated margin, and it's otherwise too close to tell if one is within that margin. Signs are counted likewise. A percentage is null where the mean size is within the margin. Agreement between methods doesn't show that they're right.", "quantities": [{"quantity": "Ti 2p3/2 binding energy from the Fermi level, in eV", "methods_and_checks": ["Plane-wave PAW DFT in VASP 6.6.1, as the difference of total energies with and without a core hole, corrected on a surface for the hole's periodic images. Each functional takes the same structure, which r²SCAN+rVV10 in our DFT code relaxed, mostly from a learned potential's proposal. Each element's binding energies are tied to one measured line, so the functionals' agreement on their size shows little, and it's their changes between members that test them. The runs have a frozen core, and on our test molecules r²SCAN's 2p shifts of Al, Si, P and S were on average 6 to 7% larger than all-electron PySCF's, by up to 0.6 eV, and some metals' were off by as large a share or more. A small shift whose initial- and final-state parts nearly cancel can be off by a larger one. A member with unlike atoms of an element gives the sort that its note names. Unless the quantity names an element, that atom can be of another element from one member to the next, as the one that binds comes first. Outside metals each face has its own zero, its vacuum level, so a change of binding energy between faces includes that of their potentials, and spectra wouldn't show it as it stands. Members can differ in their site and coverage, and their own records have the known errors."], "members": [{"member": "Cl", "note": "2p3/2 of Ti in Cl2Ti, bonded to 2 Cl, and to 4 Mo of the surface; its own record has a doubt; its sort is unchecked against measurements. The runs have no spin, and for such a Ti cases with and without spin compare poorly.", "RPBE": 453.98, "PBEsol": 453.98}, {"member": "NMe₂", "note": "2p3/2 of Ti in C4H12N2Ti, bonded to 2 N, and to 2 Mo of the surface; its own record has a doubt; its sort is unchecked against measurements. The runs are spin-polarised, and for such a Ti cases with and without spin compare poorly.", "r²SCAN": 453.76, "PBEsol": 454.01}]}, {"quantity": "shift from the substrate's own line, of a surface atom that the species has changed, in eV", "methods_and_checks": ["Plane-wave PAW DFT in VASP 6.6.1, as the difference of total energies with and without a core hole, corrected on a surface for the hole's periodic images. Each functional takes the same structure, which r²SCAN+rVV10 in our DFT code relaxed, mostly from a learned potential's proposal. Each element's binding energies are tied to one measured line, so the functionals' agreement on their size shows little, and it's their changes between members that test them. The runs have a frozen core, and on our test molecules r²SCAN's 2p shifts of Al, Si, P and S were on average 6 to 7% larger than all-electron PySCF's, by up to 0.6 eV, and some metals' were off by as large a share or more. A small shift whose initial- and final-state parts nearly cancel can be off by a larger one. A member with unlike atoms of an element gives the sort that its note names. Unless the quantity names an element, that atom can be of another element from one member to the next, as the one that binds comes first. Outside metals each face has its own zero, its vacuum level, so a change of binding energy between faces includes that of their potentials, and spectra wouldn't show it as it stands. Members can differ in their site and coverage, and their own records have the known errors."], "members": [{"member": "Cl", "note": "3d5/2 of surface Mo bonded to 10 Mo, and to Cl of the species; its sort is unchecked against measurements", "r²SCAN": -0.18, "RPBE": -0.19, "PBEsol": -0.18}, {"member": "NMe₂", "note": "3d5/2 of surface Mo bonded to 10 Mo, and to N of the species; its own record has a doubt; its sort is unchecked against measurements", "r²SCAN": -0.11, "RPBE": -0.13, "PBEsol": -0.13}], "agreement": {"margin": 0.1, "all methods": {"on_each_member's_sign": {"agree": 2, "disagree": 0}, "on_each_pair's_order": {"agree": 0, "disagree": 0, "too_close_to_tell": 1}}, "RPBE against r²SCAN": {"on_each_member's_sign": {"agree": 2, "disagree": 0}, "on_each_pair's_order": {"agree": 0, "disagree": 0, "too_close_to_tell": 1}, "mean_difference": -0.015, "mean_absolute_difference_as_percent_of_the_mean_size": 10.3, "mean_absolute_difference_in_changes_between_members_as_percent_of_their_mean_size": null}, "PBEsol against r²SCAN": {"on_each_member's_sign": {"agree": 2, "disagree": 0}, "on_each_pair's_order": {"agree": 0, "disagree": 0, "too_close_to_tell": 1}, "mean_difference": -0.01, "mean_absolute_difference_as_percent_of_the_mean_size": 6.9, "mean_absolute_difference_in_changes_between_members_as_percent_of_their_mean_size": null}}}]}